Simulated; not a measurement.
{"material": "amorphous Sn₆₃Ga₂₂Zn₁₅ oxide", "nominal_atomic_percent": {"Ga": 8.03, "O": 63.5, "Sn": 22.99, "Zn": 5.47}, "how_its_cells_were_made": "The learned potential PET-MAD-S 1.6 cooled 6 melts of about 100 atoms (starting temperature 3100 to 3500 K) at 68 to 77 K/ps, with its pressure corrected to DFT's, to 45% of their starting temperature, and then to 300 K in a few ps. VASP, in r²SCAN+rVV10 without spin, then relaxed each glass's atoms and volume at 0 K. Springs kept the hot anions from pairing. So fast a quench leaves more disorder than a real glass has, and the composition may really crystallise or unmix.", "cell": "Number 2 of 6. One cell's values scatter about the glass's.", "atoms_in_the_cell": {"Ga": 8, "O": 64, "Sn": 23, "Zn": 6}, "structure": {"method": "A learned potential's quench, last relaxed in r²SCAN+rVV10 by our DFT code.", "cubic_cell_side_angstrom": 10.825, "positions_angstrom": {"Ga": [[7.81, 4.48, 4.74], [8.22, 1.39, 6.94], [0.88, 6.56, 5.07], [4.2, 8.83, 0.49], [6.73, 6.46, 2.5], [4.67, 0.01, 2.8], [9.89, 5.47, 2.68], [3.08, 2.32, 5.15]], "O": [[3.7, 9.64, 9.72], [8.32, 9.07, 2.71], [5.85, 7.23, 7.83], [8.56, 2.96, 1.63], [6.51, 7.55, 3.95], [6.7, 5.26, 5.9], [4.63, 1.69, 3.63], [3.25, 3.79, 1.76], [6.62, 0.23, 10.52], [9.27, 3.3, 4.83], [6.5, 8.7, 9.88], [0.78, 9.3, 10.11], [8.16, 6.09, 9.34], [0.95, 4.7, 5.15], [4.53, 1.98, 9.38], [5.26, 5.41, 2.32], [8.97, 8.53, 8.24], [4.56, 7.1, 10.79], [0.29, 7.4, 6.72], [1.16, 4.34, 8.07], [10.75, 6.65, 9.65], [2.39, 9.58, 6.97], [5.46, 9.32, 1.8], [4.17, 3.78, 7.32], [10.04, 6.58, 4.16], [4.1, 7.97, 5.35], [0.24, 4.16, 2.22], [7.42, 2.93, 9.53], [9.03, 9.14, 0.1], [1.15, 8.38, 4.52], [0.65, 0.25, 4.99], [4.03, 1.14, 6.16], [6.68, 2.41, 6.91], [1.86, 2.28, 3.76], [9.42, 1.1, 10.57], [3.12, 10.22, 3.81], [2.06, 1.3, 9.33], [5.41, 4.84, 9.78], [7.2, 8.47, 6.13], [1.45, 1.54, 1.2], [8.1, 5.28, 3.04], [2.06, 6.28, 3.51], [9.7, 2.27, 7.53], [9.47, 9.22, 5.04], [9.43, 4.88, 7.23], [7.95, 0.71, 5.13], [3.81, 0.39, 1.18], [6.8, 3.06, 3.97], [5.36, 10.16, 7.45], [5.47, 2.72, 1.06], [0.15, 10.45, 7.91], [10.3, 7.08, 1.61], [7.26, 7.17, 0.91], [5.66, 10.32, 4.49], [7.31, 0.66, 2.21], [10.2, 1.22, 2.73], [0.5, 9.55, 2.13], [10.36, 3.78, 10.39], [1.7, 2.39, 6.49], [2.84, 8.43, 1.66], [2.67, 3.73, 10.1], [8.07, 0.02, 8.14], [1.97, 6.16, 0.41], [3.73, 3.99, 4.46]], "Sn": [[5.81, 6.99, 5.8], [9.64, 10.27, 9.4], [1.29, 0.44, 3.11], [2.02, 10.22, 8.84], [1.15, 7.99, 0.76], [1.99, 4.29, 3.33], [4.06, 9.98, 5.84], [10.79, 3.52, 6.41], [0.43, 9.48, 6.11], [1.04, 4.99, 9.96], [7.26, 9.53, 0.93], [10.45, 2.35, 1.01], [6.22, 6.64, 9.78], [5.74, 3.36, 8.47], [10.17, 8.45, 3.32], [9.65, 6.7, 7.96], [5.06, 3.51, 2.89], [6.97, 9.08, 7.99], [3.34, 2.12, 0.4], [8.46, 1.85, 3.46], [7.48, 9.5, 4.47], [2.66, 2.88, 8.19], [7.24, 1.93, 0.47]], "Zn": [[5.83, 1.6, 5.3], [5.11, 0.13, 9.26], [3.93, 5.41, 0.64], [9.03, 7.12, 0.0], [2.97, 8.07, 3.59], [9.05, 3.69, 8.9]]}}, "density": {"method": "The volume that VASP's r²SCAN+rVV10 gave after the learned potential's quench.", "known_error": "It was 4% from the measured density (root mean square) in 45 oxide glasses and dense films.", "g_per_cm3": 6.16}, "thermal_conductivity": {"method": "Calculated by the harmonic theory of Allen and Feldman, in r²SCAN+rVV10 without spin, by our plane-wave PAW DFT code. That relaxed the cell's atoms again at its volume, to 0.003 eV/Å, and found its force constants by perturbation theory, at 500 eV and Γ. They were interpolated to 4×4×4 wavevectors, with the long-ranged forces of the Born charges. A mode's diffusivity sums its couplings to the others by the heat flux, and we gave that sum's delta function a Gaussian's standard deviation of 1.1 meV, which is four spacings of the lower half of the modes. The modes have Bose–Einstein statistics, and the structure is frozen at every temperature. Anharmonicity, the long free paths of sound waves, any electrons' heat and a film's interfaces are left out.", "known_error": "It usually reads low, and it failed its check on films. For about 55 bulk oxide glasses at room temperature, it gave a median 0.8 of the measured value, and 0.65 to 1.1 for eight in ten. About a quarter of those were measured as diffusivities, which we multiplied by our own heat capacities. For 19 oxide and nitride films the median was 0.8 too, but that range was 0.5 to 1.6, and it predicted the changes between one laboratory's films no better than assuming none. In–Zn and In–Ga–Zn oxides read 0.45 to 0.75, and no oxide of Hf or Zr could be checked. Other temperatures are nearly unchecked, and the cold values can be much lower still, as Si₃N₄'s was at 100 K.", "at_300_k_w_per_m_k": 0.79, "along_x_y_and_z_at_300_k_w_per_m_k": [0.798, 0.746, 0.825], "by_temperature_w_per_m_k": {"100 K": 0.422, "150 K": 0.567, "200 K": 0.668, "250 K": 0.74, "300 K": 0.79, "400 K": 0.853, "500 K": 0.887, "600 K": 0.908}}, "dielectric_response": {"method": "Perturbation theory in r²SCAN+rVV10 by our DFT code, on a shifted 2×2×2 mesh, with the ions' part from the harmonic modes at Γ. One soft mode can dominate that part in a cell.", "known_error": "These weren't themselves checked against measurements. In 356 oxide cells both constants were a median 2% above those of a method in VASP, whose static constant erred by about 25% against measured oxides. That one was 1.6 to 1.8 times too high for five of nine films with much La or Zr, and only 0.4 to 0.6 of the four highest measured constants, those of Nb₂O₅, SrTa₂O₆, LaLuO₃ and a bismuth borate.", "electronic_dielectric_constant": 4.12, "static_dielectric_constant": 13.5, "mean_born_charges_e": {"Ga": 3.0, "O": -2.05, "Sn": 4.06, "Zn": 2.28}}, "run_times": ["r²SCAN+rVV10 relaxation, perturbation theory with a field and Allen–Feldman sums in our DFT code (101 atoms): 703 s on 16 vCPUs (AMD EPYC)."]}